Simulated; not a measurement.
{"formula": "KAgHfCl6", "space_group": "P-31c", "property": "Bader charges", "method": {"name": "r²SCAN+rVV10, with Bader's analysis of the density", "program": "our DFT code", "known_error": "In our tests on over 100 crystals, our DFT code's and VASP's mean charges of an element differed by 0.01 e in the median, and by about 0.3 e at most, in perchlorates, where our DFT code's match a calculation with all the electrons."}, "notes": ["A Bader charge is not an oxidation state: in a salt it's usually smaller, and in an alloy it also counts how the atoms share the space.", "Our own script averages the atoms' charges, and gives any maximum of the density on a bond between two like atoms of a non-metal or metalloid to those atoms.", "The values leave out spin–orbit coupling.", "The remaining notes are on the crystal's structure and ground state.", "r²SCAN+rVV10 puts Cu's and Ag's filled d levels too high, so such a compound's gap is typically 1 to 2 eV too narrow, and can close."], "structure": {"cell": {"a": 6.834, "c": 12.708}, "sites": [["K", "2b", 0, 0, 0], ["Ag", "2c", "1/3", "2/3", 0.25], ["Hf", "2d", "2/3", "1/3", 0.25], ["Cl", "12i", 0.0316, 0.3847, 0.6373]], "relaxed_in": "r²SCAN+rVV10", "starting_structure": "a calculated one from the Alexandria database"}, "values": {"mean_charges_e": {"K": 0.88, "Ag": 0.64, "Hf": 2.52, "Cl": -0.67}, "mean_basin_volumes_Å3": {"K": 21.5, "Ag": 19.9, "Hf": 11.5, "Cl": 33.1}}, "ground_state": {"method": "r²SCAN+rVV10", "program": "our DFT code", "energy_above_hull_meV_per_atom": 31, "magnetic_order": "none"}, "notes_on_the_results": {"notes": ["The basins leave out 2% of the cell, where the density is under 0.001 electrons per bohr³."]}, "run_times": {"this_property": ["Our DFT code, r²SCAN+rVV10 single point with Bader charges (18 atoms, 75 k-points): 19 s on 4 vCPUs (AMD EPYC)."]}}